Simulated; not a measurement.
{"formula": "Mg5Rh", "space_group": "C2/m", "property": "electric field gradients and quadrupole couplings", "method": {"name": "r²SCAN", "program": "dft", "known_error": "In our tests on 74 crystals, 83 quadrupole couplings of various elements lay typically 10% from the measured ones, and within 25% four times in five, though small ones can be far off."}, "notes": ["The gradients are for atoms at rest. Vzz is the tensor's principal value of largest size. A coupling is the size of eQVzz/h, for the isotope's tabulated quadrupole moment Q (Stone, IAEA, INDC(NDS)-0833, 2021). A site's number counts its element's sites in the structure's order."], "caution": "Some of these results are doubtful; see the notes after them.", "values": {"sites": {"Mg1": {"Vzz_1e21_V_per_m2": 0.33, "asymmetry": 0.69, "Vzz_axis": "at 76° to its shortest bond (to Mg)", "isotope": "25Mg", "quadrupole_coupling_size_MHz": 1.58, "highest_NQR_line_MHz": 0.438}, "Mg2": {"Vzz_1e21_V_per_m2": 0.91, "asymmetry": 0.55, "Vzz_axis": "at 89° to its shortest bond (to Rh)", "isotope": "25Mg", "quadrupole_coupling_size_MHz": 4.38, "highest_NQR_line_MHz": 1.25}, "Mg3": {"Vzz_1e21_V_per_m2": 0.98, "asymmetry": 0.06, "Vzz_axis": "at 90° to its shortest bond (to Rh)", "isotope": "25Mg", "quadrupole_coupling_size_MHz": 4.74, "highest_NQR_line_MHz": 1.42}, "Rh": {"Vzz_1e21_V_per_m2": 2.18, "asymmetry": 0.67}}}, "structure": {"cell": {"a": 10.665, "b": 3.252, "c": 7.167, "beta": 110.28}, "sites": [["Mg", "2a", 0, 0, 0], ["Mg", "4i", 0.3385, 0, 0.2057], ["Mg", "4i", 0.357, 0, 0.6409], ["Rh", "2c", 0, 0, 0.5]], "relaxed_in": "r²SCAN", "starting_structure": "a calculated one from the Alexandria database"}, "ground_state": {"method": "r²SCAN", "program": "dft", "energy_above_hull_meV_per_atom": 42, "magnetic_order": "none"}, "notes_on_the_results": {"notes": ["At Rh, a coarser mesh of k-points may change the gradient by up to a quarter, or by 0.04 × 10²¹ V/m² where it is small.", "The remaining notes are on the crystal's structure and ground state.", "Learned potentials relaxed some other structures of this formula and put them higher, and DFT didn't calculate them, so one may still be lower."]}, "run_times": {"this_property": ["r²SCAN single point with electric field gradients, 2 runs (6 atoms): 11 s (1,600 k-points) and 21 s (3,528 k-points) on 16 vCPUs (AMD EPYC)."]}}